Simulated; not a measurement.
{"formula": "Nb6MoRu3", "space_group": "P2_1/m", "property": "orbital make-up of the electronic states", "method": {"name": "r²SCAN, with Löwdin's projections of the states", "program": "our DFT code", "known_error": "In our tests on 61 crystals, our DFT code and VASP agreed within 0.05 eV on a centre and 1 point on a share nine times in ten, but another choice of orbitals often changes a share by 10 to 60% of itself, and typically moves a centre by 0.1 eV, or by 0.3 for an early metal's d and 0.7 for a metal's p."}, "notes": ["Our DFT code projects the states on free atoms' orbitals, made orthogonal by Löwdin's method, and our own script averages over energy, so counts and shares are approximate.", "A shell's centre is the mean energy of the middle 80% of its filled states, over all its element's atoms, and its marks are the means around their 10% and 90% points. Its count includes its share of the bonds, so a formally empty shell has one too.", "Energies are from the Fermi level, and states are counted down to −12 eV, or −17 for Nb 4d and Mo 4d. A shell may have gaps between its marks, so its centre is a mean and needn't be a level. Weight in a distant band can pull a mark far out, and the centre too.", "Densities of states are of both spins, and are converged to about 5%, except beside narrow peaks and in dips. Those at the Fermi level are averaged over about 0.1 eV, so beside a steep edge they take in its tail.", "The rest of the states lies in shells that aren't named, such as most elements' outer s, or in no orbital, as between the atoms. Most metals' empty p shells aren't projected on, so their neighbours' counts and shares take in part of that weight."], "values": {"filled_shells": {"Nb 4d": {"electrons_per_atom": 4.1, "centre_eV": -2.68, "lower_mark_eV": -4.6, "upper_mark_eV": -0.8}, "Mo 4d": {"electrons_per_atom": 5.3, "centre_eV": -2.39, "lower_mark_eV": -4.2, "upper_mark_eV": -0.8}, "Ru 4d": {"electrons_per_atom": 7.2, "centre_eV": -3.17, "lower_mark_eV": -4.7, "upper_mark_eV": -1.3}}, "states_at_the_fermi_level_per_eV_per_atom": 0.39, "mean_states_per_eV_per_atom_in_ranges_from_the_fermi_level": {"−1.5 to 0 eV": 0.76, "−0.3 to 0 eV": 0.43, "0 to 0.3 eV": 0.43, "0 to 1.5 eV": 1.09}, "shares_at_the_fermi_level_percent": {"Nb 4d": 51, "Ru 4d": 27, "Mo 4d": 8, "the rest": 14}, "states_at_the_fermi_level_per_eV_per_atom_of_its_element": {"Nb 4d": 0.34, "Mo 4d": 0.31, "Ru 4d": 0.35}}, "structure": {"cell": {"a": 7.827, "b": 4.508, "c": 9.612, "beta": 105.78}, "sites": [["Nb", "2e", 0.0496, 0.25, 0.3995], ["Nb", "2e", 0.2532, 0.25, 0.0003], ["Nb", "2e", 0.3476, 0.25, 0.3039], ["Nb", "2e", 0.4489, 0.25, 0.6012], ["Nb", "2e", 0.6488, 0.25, 0.1989], ["Nb", "2e", 0.8496, 0.25, 0.8011], ["Mo", "2e", 0.5489, 0.25, 0.8985], ["Ru", "2e", 0.145, 0.25, 0.6991], ["Ru", "2e", 0.7578, 0.25, 0.4969], ["Ru", "2e", 0.9492, 0.25, 0.101]], "relaxed_in": "r²SCAN", "starting_structure": "a calculated one from the Alexandria database"}, "ground_state": {"method": "r²SCAN", "program": "our DFT code", "energy_above_hull_meV_per_atom": 12, "magnetic_order": "none"}, "notes_on_the_results": {"notes": ["Within 1.5 eV of the Fermi level the density of states, per eV and atom and averaged over about 0.1 eV, is highest (1.39) at +0.95 eV. Within 1.5 eV of the Fermi level it is lowest (0.39) at the Fermi level."]}, "run_times": {"this_property": ["Our DFT code, r²SCAN single point with density of states (20 atoms, 160 k-points, 945-point k-mesh for the density of states): 2.5 min on 16 vCPUs (Intel Xeon)."]}}